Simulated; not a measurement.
{"formula": "Mg4Cu2Ga5", "space_group": "P2/m", "property": "optical response and colour of a metal", "method": {"name": "r²SCAN", "program": "dft", "known_error": "In our tests on 21 metals, its reflectance near 633 nm missed the measured one by 4 percentage points in the median, but by 19 to 28 in copper, TiN and AuAl₂, and in an earlier test by 38 in VN."}, "notes": ["The spectrum is that of independent particles, without local fields or spin–orbit coupling. The free electrons' damping isn't calculated, but taken as 0.1 eV. The transitions between bands are smeared by 0.1 eV, and their lifetimes, which would smooth peaks and dips, are left out.", "A reflectance is a flat surface's at normal incidence, and the colour is that of its mirror reflection in daylight. They and ε are means over polarisations. The film is free-standing and has that mean ε, and the sunlight is AM1.5G. The sphere is far smaller than the wavelength, and a value for a range is a mean over photon energy.", "The lowest plasmon is taken as the first energy at which ε₁ rises through zero with an ε₂ under 2, or under 5 if that zero is sharp. The strongest peak of energy loss can lie far higher. Over 8 eV ε₁ often grazes zero, so the plasmon can be many eV wide, and another zero could have counted. Its energy hasn't been tested against measurement."], "values": {"unscreened_plasma_energy_of_free_electrons_eV": 6.77, "least_unscreened_plasma_energy_over_polarisations_eV": 5.71, "polarisation_of_plasmon_and_onset": "in the direction in which the crystal conducts best", "lowest_plasmon_eV": 13.36, "interband_onset_eV": null, "reflectance_percent": {"450 nm": 77, "550 nm": 81, "633 nm": 79, "650 nm": 79}, "permittivity_at_633_nm": {"ε1": -24, "ε2": 24}, "interband_ε2": {"0.5 eV": 159, "0.75 eV": 72, "1 eV": 53, "1.25 eV": 53, "1.5 eV": 35, "2 eV": 24, "3 eV": 9.5, "5 eV": 3.1}, "plasmonic_quality_−ε1/ε2_at_633_nm": 0.99, "colour_CIELAB": {"L*": 92, "a*": -2, "b*": 2, "C*": 3}, "sunlight_absorbed_by_an_opaque_piece_percent": 18, "daylight_through_a_10_nm_film_percent": 14, "width_of_hyperbolic_range_eV": 0.0, "absorption_of_a_small_sphere_in_water_um2_per_um3": {"400 to 700 nm": 8.9, "700 to 1350 nm": 1.7}, "mean_interband_ε2_from_800_to_2500_nm": 66}, "structure": {"cell": {"a": 6.733, "b": 3.123, "c": 8.905, "beta": 94.5}, "sites": [["Mg", "2m", 0.2388, 0, 0.5522], ["Mg", "2m", 0.3324, 0, 0.1179], ["Cu", "2n", 0.4382, 0.5, 0.3637], ["Ga", "1b", 0, 0.5, 0], ["Ga", "2n", 0.0667, 0.5, 0.3002], ["Ga", "2n", 0.3113, 0.5, 0.8314]], "relaxed_in": "r²SCAN", "starting_structure": "a calculated one from the Alexandria database"}, "ground_state": {"method": "r²SCAN", "program": "dft", "energy_above_hull_meV_per_atom": 74, "magnetic_order": "none"}, "notes_on_the_results": {"notes": ["The free electrons' plasma energy is 6.77 eV (8.2 along b, 6.2 at 34° from a and 5.7 at 30° from c). The plasmon is given for light polarised in the direction in which the crystal conducts best. With the transitions between bands, the lowest plasmon lies at 13.36 eV, where that polarisation's ε₁ rises through zero and ε₂, with the free electrons' part, is 0.34.", "For light polarised in the direction in which the crystal conducts best, the ε₂ of the transitions between bands is already over 1 at 0.3 eV, the lowest energy that is looked at, so no onset is given. A clear window, in which it stays under 1 just above the plasmon, is looked for only where the plasmon lies under 5 eV.", "At 633 nm, by axis, ε is −35 + 32i at 37° from a, −26 + 10i along b and −12 + 31i at 41° from c. Depending on the polarisation, the reflectance runs from 68 to 87%, a contrast of 19 points.", "The absorption of a small sphere of it in water has no strong, clear peak between 0.5 and 5 eV, but rises to 100 μm² per μm³ by 5 eV. The sphere's plasmon needs ε₁ near −3.5 and a small ε₂."]}, "run_times": {"this_property": ["r²SCAN single point with independent-particle optics (11 atoms, 320 k-points, 131 bands, k·p interpolation between the k-points): 66 s on 16 vCPUs (AMD EPYC)."]}}